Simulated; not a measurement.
{"formula": "SrLa2Ag2", "space_group": "P4/mbm", "property": "orbital make-up of the electronic states", "method": {"name": "r²SCAN, with Löwdin's projections of the states", "program": "our DFT code", "known_error": "In our tests on 61 crystals, our DFT code and VASP agreed within 0.05 eV on a centre and 1 point on a share nine times in ten, but another choice of orbitals often changes a share by 10 to 60% of itself, and typically moves a centre by 0.1 eV, or by 0.3 for an early metal's d and 0.7 for a metal's p."}, "notes": ["Our DFT code projects the states on free atoms' orbitals, made orthogonal by Löwdin's method, and our own script averages over energy, so counts and shares are approximate.", "A shell's centre is the mean energy of the middle 80% of its filled states, over all its element's atoms, and its marks are the means around their 10% and 90% points. Its count includes its share of the bonds, so a formally empty shell has one too.", "Energies are from the Fermi level, and states are counted down to −12 eV, or −17 for La 5d. A shell may have gaps between its marks, so its centre is a mean and needn't be a level. Weight in a distant band can pull a mark far out, and the centre too.", "Densities of states are of both spins, and are converged to about 5%, except beside narrow peaks and in dips. Those at the Fermi level are averaged over about 0.1 eV, so beside a steep edge they take in its tail.", "The rest of the states lies in shells that aren't named, such as most elements' outer s, or in no orbital, as between the atoms. Most metals' empty p shells aren't projected on, so their neighbours' counts and shares take in part of that weight.", "The empty d shell of Sr is projected on for the shares, and not for the counts.", "The d shells of Sr and La are wide enough to take in part of the neighbours' states, so their weight in the filled states and at the Fermi level can be too high.", "The f shell of La is empty in the free atom, so its count is mixed in from other states, and its weight in the filled states and at the Fermi level depends much on the projection."], "structure": {"cell": {"a": 8.807, "c": 4.081}, "sites": [["Sr", "2a", 0, 0, 0], ["La", "4h", 0.1583, 0.6583, 0.5], ["Ag", "4g", 0.3748, 0.8748, 0]], "relaxed_in": "r²SCAN", "starting_structure": "a calculated one from the Alexandria database"}, "values": {"filled_shells": {"La 5d": {"electrons_per_atom": 2.4, "centre_eV": -1.28, "lower_mark_eV": -4.3, "upper_mark_eV": -0.1}, "La 4f": {"electrons_per_atom": 0.1, "centre_eV": -1.39, "lower_mark_eV": -5.1, "upper_mark_eV": -0.1}, "Ag 4d": {"electrons_per_atom": 9.7, "centre_eV": -5.11, "lower_mark_eV": -5.4, "upper_mark_eV": -4.8}}, "states_at_the_fermi_level_per_eV_per_atom": 1.28, "mean_states_per_eV_per_atom_in_ranges_from_the_fermi_level": {"−1.5 to 0 eV": 0.7, "−0.3 to 0 eV": 1.15, "0 to 0.3 eV": 1.21, "0 to 1.5 eV": 1.58}, "shares_at_the_fermi_level_percent": {"La 5d": 60, "Sr 4d": 17, "La 4f": 6, "Ag 4d": 2, "the rest": 16}, "states_at_the_fermi_level_per_eV_per_atom_of_its_element": {"Sr 4d": 1.08, "La 5d": 1.93, "La 4f": 0.18, "Ag 4d": 0.05}}, "ground_state": {"method": "r²SCAN", "program": "our DFT code", "energy_above_hull_meV_per_atom": 69, "magnetic_order": "none"}, "notes_on_the_results": {"notes": ["Within 1.5 eV of the Fermi level the density of states, per eV and atom and averaged over about 0.1 eV, is highest (3.27) at the upper end of that range. Within 1.5 eV of the Fermi level it is lowest (0.30) at −0.90 eV."]}, "run_times": {"this_property": ["Our DFT code, r²SCAN single point with density of states, 2 runs (10 atoms, 144 k-points, 1,024-point k-mesh for the density of states): 27 to 30 s each on 16 vCPUs (Intel Xeon).", "Of these, the runs added for the analysis of the shells (methods run: r²SCAN) used 7.2 vCPU-minutes.", "Of these, the runs added for the analysis of the Fermi level (methods run: r²SCAN) used 8.0 vCPU-minutes.", "A calculation may also rest on runs that weren't added for it."]}}